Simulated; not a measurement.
{"material": "amorphous SiO₂/largely crystalline HfO₂ with an oxide layer of Pr", "family": "dipole layers between amorphous silica and largely crystalline hafnia", "design": {"dopant": "Pr", "codopant": null, "share": 50}, "added_cations_1e14_per_cm2": {"Pr": 7.26}, "method": "Learned potentials made this structure. NEP89 quenched the two films, and PET-MAD relaxed them, and then, with every mass set to 25 u, melted the middle of the stack at 5000 K, held it at 3200 K for 4.5 ps, cooled it to 1400 K in 9 ps and then to 100 K, and relaxed it. r²SCAN in our DFT code at 500 eV (PAW, Γ point, dipole correction) then relaxed it for up to 12 steps, towards 0.12 eV/Å. Atoms tagged 0 stayed where the potentials put them, and those tagged 2 moved as one body. The undoped stacks' and crystalline oxides' values were calculated beforehand in our DFT code, with the same PAW files. A threshold shift is the vacuum step of a blank, which is the same stack with a layer of HfO₂, less this stack's. The learned potential is poor for open 4f shells, so it melted La in place of Pr, and only the DFT relaxation tells the two apart. There Pr is trivalent, with its 4f electrons held in the core, so their levels are left out of the gap.", "check_against_measurements": "This method missed its check: for six elements, differences between mean shifts were 0.32 V off, where 0.25 was allowed and predicting no change gives 0.44. That supports a large change's direction, and not its size. The other quantities are unchecked. No measured shift was compared for Pr.", "limits": "There is no silicon channel, gate metal or fixed charge, and the layer was put at the interface by hand. The potentials have no explicit long-range electrostatics. PET-MAD's energies favour large dipoles more than r²SCAN's do, so it probably exaggerates differences between layers. The slab's free faces can set its gap. The melt's height is fixed by an assumed volume for each oxide, which the added thickness mostly repeats.", "note": "This is one small glass. Its step scatters from glass to glass by 0.6 to 1.2 V, depending on the layer, so only the mean of many is a prediction. A state's shares are as our DFT code divides it among the atoms, and another division would give other shares.", "caution": "Some of these results are doubtful; see the notes after them.", "zero_of_the_shifts": "The blank only adds HfO₂ to HfO₂, which should shift nothing, yet its vacuum step lies 0.26 ± 0.05 V from that of the stack with no layer, for an unknown cause. So the zero of these shifts is unsure by about that much, and those from the blank were mostly more negative than the measured ones.", "threshold_shift_of_all_cells_V": {"mean": -0.682, "standard_error": 0.071, "cells": 128, "mean_from_the_stack_with_no_layer": -0.417}, "r2SCAN": {"vacuum_step_hafnia_less_silica_eV": 0.1, "slab_gap_eV": 2.889, "highest_filled_state_shares": {"O": 0.95, "Si": 0.0, "Hf": 0.05, "Pr": 0.0}, "lowest_empty_state_shares": {"O": 0.53, "Si": 0.47, "Hf": 0.0, "Pr": 0.0}, "threshold_shift_V": -1.523, "largest_force_left_eV_per_angstrom": 0.098, "dopants": {"Pr": {"effective_coordination_number": 6.28, "oxygen_bond_angstrom": 2.486, "share_of_its_oxygens_on_Si": 0.3, "share_of_its_oxygens_on_Hf": 0.73}}, "Si_O_Si_bridges": 43, "oxygens_on_one_Si": 9, "O_O_bonds": 0}, "structure_from_the_learned_potentials": {"cell_angstrom": [10.5, 10.5, 30.0], "elements": "O O Si O O O O O O Si Si O Si Si Si O O O Si O O O Si O O O Si Si O O Si O O O Si O Si O O Si O O O O O Si O Si O Si Si O O Si Si Si O O O O O Si O O O O Si Si O O O O Hf Hf O Hf O O Hf O Hf O O Hf Hf O Hf O Hf O O O O O O Hf O O O O O Hf O Hf O O Hf Hf O O Hf O O O O O O O O O Hf O O O O Hf O O Hf Hf Hf O O Hf O Hf Hf O O O O O Hf O O Pr Pr O Pr O O Pr Pr O O O O Pr O Pr O O O Pr", "tags": "10000100011111010100010000011110100100011101110110011100100100010010101011121212111122212122221111112211112121212221212212112212111122222222112211111111111111111111", "positions_angstrom": [[5.409, 3.893, 10.454], [2.27, 1.735, 8.682], [4.449, 5.534, 6.485], [8.019, 7.15, 5.492], [8.524, 3.012, 6.717], [8.784, 5.304, 10.727], [5.318, 6.712, 5.744], [0.569, 9.319, 8.932], [6.514, 10.289, 7.982], [2.911, 0.8, 9.888], [10.113, 8.412, 13.09], [5.772, 8.714, 10.039], [10.117, 3.029, 13.17], [1.602, 0.479, 12.76], [6.81, 8.898, 8.8], [8.787, 9.139, 13.56], [5.598, 1.404, 6.12], [8.336, 9.027, 9.427], [6.651, 0.181, 6.384], [6.735, 7.722, 7.69], [9.37, 0.597, 8.136], [2.907, 0.474, 13.694], [8.494, 4.187, 7.829], [1.124, 5.967, 8.608], [9.398, 8.479, 7.183], [2.342, 7.92, 7.461], [1.857, 1.486, 7.095], [9.66, 3.975, 10.44], [4.232, 1.46, 10.498], [10.479, 7.211, 14.237], [8.423, 6.434, 11.886], [7.057, 4.287, 8.53], [3.985, 4.878, 12.487], [2.818, 5.676, 6.391], [5.484, 4.293, 8.874], [0.358, 4.504, 13.345], [4.62, 2.615, 6.617], [8.17, 0.663, 5.948], [8.886, 5.684, 7.413], [5.787, 8.228, 11.604], [0.853, 9.47, 12.891], [6.959, 7.081, 11.531], [1.88, 10.378, 6.863], [5.913, 9.374, 12.712], [9.51, 2.907, 11.619], [1.428, 5.656, 10.093], [4.791, 5.529, 8.08], [0.875, 5.798, 14.254], [4.331, 7.533, 12.115], [1.972, 9.331, 8.096], [1.638, 6.504, 7.141], [6.87, 1.525, 10.931], [0.622, 1.731, 13.257], [3.318, 6.261, 12.322], [9.27, 1.555, 6.813], [6.573, 7.714, 6.07], [0.776, 4.369, 10.647], [0.367, 1.914, 6.536], [4.869, 4.063, 5.885], [5.448, 2.47, 12.755], [4.868, 2.918, 8.219], [9.285, 6.987, 6.531], [3.149, 9.836, 9.088], [2.252, 6.496, 13.559], [9.59, 3.572, 8.857], [6.321, 9.27, 5.598], [5.487, 2.313, 11.121], [9.541, 9.507, 8.439], [1.879, 0.638, 11.147], [3.066, 2.214, 6.298], [2.457, 6.479, 10.892], [0.346, 6.641, 6.14], [5.887, 7.362, 19.259], [9.49, 6.607, 19.061], [3.072, 3.384, 20.03], [3.172, 0.708, 22.971], [6.957, 0.494, 20.812], [8.422, 9.8, 22.492], [5.186, 0.961, 19.955], [6.671, 7.395, 24.505], [1.46, 4.726, 20.373], [4.014, 8.295, 19.359], [1.072, 5.684, 18.651], [2.195, 1.724, 19.151], [10.172, 5.956, 22.982], [3.168, 4.582, 24.455], [8.425, 3.291, 24.078], [4.871, 5.569, 18.581], [4.923, 8.543, 24.076], [1.975, 2.668, 17.295], [1.423, 7.072, 22.689], [4.921, 1.826, 22.685], [4.922, 7.074, 22.687], [3.17, 9.832, 24.439], [3.85, 7.631, 16.655], [8.686, 9.706, 20.328], [8.631, 0.159, 18.569], [0.942, 5.202, 15.734], [7.085, 4.822, 15.833], [7.157, 2.143, 17.733], [10.17, 7.394, 24.504], [3.172, 5.955, 22.982], [4.989, 10.218, 16.103], [4.81, 4.542, 20.319], [9.665, 7.413, 17.229], [1.876, 10.191, 18.744], [6.671, 5.958, 22.979], [7.912, 3.044, 16.057], [10.176, 2.141, 24.498], [5.799, 9.917, 18.624], [8.422, 8.546, 24.077], [6.241, 5.968, 20.739], [8.427, 4.55, 22.499], [1.426, 1.826, 22.68], [1.418, 9.797, 22.491], [10.347, 8.529, 19.654], [6.674, 9.838, 24.448], [3.321, 0.711, 20.752], [4.927, 9.798, 22.492], [10.177, 4.584, 24.456], [6.87, 0.214, 17.022], [3.172, 2.138, 24.505], [6.534, 7.132, 17.39], [2.29, 9.744, 16.213], [4.918, 4.548, 22.499], [4.921, 3.291, 24.08], [10.31, 5.885, 20.869], [6.672, 4.584, 24.45], [5.022, 5.966, 16.513], [3.702, 9.499, 17.644], [0.479, 4.104, 17.401], [3.095, 5.879, 20.873], [8.421, 7.074, 22.688], [10.174, 0.706, 22.972], [6.672, 2.144, 24.501], [1.422, 8.541, 24.076], [6.672, 0.709, 22.973], [3.174, 7.392, 24.508], [10.171, 9.836, 24.447], [8.423, 1.825, 22.685], [7.855, 7.84, 19.717], [9.719, 2.697, 16.777], [1.425, 3.29, 24.078], [1.422, 4.546, 22.497], [5.855, 2.855, 20.046], [3.709, 2.02, 15.762], [7.995, 7.291, 15.464], [6.779, 1.536, 15.29], [5.974, 4.642, 13.593], [8.188, 9.576, 16.169], [9.977, 0.662, 20.859], [10.443, 9.566, 17.25], [8.556, 2.517, 19.618], [8.179, 5.807, 13.332], [0.55, 3.05, 19.459], [9.748, 7.438, 11.781], [5.55, 6.817, 14.724], [2.027, 8.562, 20.517], [4.424, 4.183, 15.646], [3.88, 8.806, 14.516], [8.811, 2.811, 14.09], [4.003, 1.227, 18.195], [9.099, 4.718, 18.397], [7.368, 0.729, 13.051]]}, "structure_after_r2SCAN": {"cell_angstrom": [10.5, 10.5, 30.0], "elements": "O O Si O O O O O O Si Si O Si Si Si O O O Si O O O Si O O O Si Si O O Si O O O Si O Si O O Si O O O O O Si O Si O Si Si O O Si Si Si O O O O O Si O O O O Si Si O O O O Hf Hf O Hf O O Hf O Hf O O Hf Hf O Hf O Hf O O O O O O Hf O O O O O Hf O Hf O O Hf Hf O O Hf O O O O O O O O O Hf O O O O Hf O O Hf Hf Hf O O Hf O Hf Hf O O O O O Hf O O Pr Pr O Pr O O Pr Pr O O O O Pr O Pr O O O Pr", "tags": "10000100011111010100010000011110100100011101110110011100100100010010101011121212111122212122221111112211112121212221212212112212111122222222112211111111111111111111", "positions_angstrom": [[5.46, 3.842, 10.439], [2.27, 1.735, 8.682], [4.449, 5.534, 6.485], [8.019, 7.15, 5.492], [8.524, 3.012, 6.717], [8.81, 5.308, 10.61], [5.318, 6.712, 5.744], [0.569, 9.319, 8.932], [6.514, 10.289, 7.982], [2.952, 0.81, 9.868], [10.287, 8.41, 12.839], [5.756, 8.753, 10.003], [10.197, 3.054, 13.106], [1.69, 0.531, 12.702], [6.81, 8.898, 8.8], [8.897, 9.094, 13.158], [5.598, 1.404, 6.12], [8.336, 9.026, 9.416], [6.651, 0.181, 6.384], [6.735, 7.722, 7.69], [9.37, 0.597, 8.136], [3.034, 0.559, 13.562], [8.494, 4.187, 7.829], [1.124, 5.967, 8.608], [9.398, 8.479, 7.183], [2.342, 7.92, 7.461], [1.857, 1.486, 7.095], [9.717, 3.987, 10.412], [4.304, 1.415, 10.462], [10.611, 7.236, 14.005], [8.564, 6.498, 11.721], [7.057, 4.287, 8.53], [4.189, 4.942, 12.35], [2.818, 5.676, 6.391], [5.484, 4.293, 8.874], [0.476, 4.512, 13.22], [4.62, 2.615, 6.617], [8.17, 0.663, 5.948], [8.886, 5.684, 7.413], [5.901, 8.277, 11.558], [1.015, 9.486, 12.784], [7.12, 7.192, 11.387], [1.88, 10.378, 6.863], [6.032, 9.427, 12.658], [9.584, 2.898, 11.564], [1.428, 5.741, 10.112], [4.791, 5.529, 8.08], [1.02, 5.834, 14.079], [4.443, 7.601, 12.013], [1.972, 9.331, 8.096], [1.638, 6.504, 7.141], [6.944, 1.538, 10.957], [0.654, 1.72, 13.232], [3.477, 6.295, 12.204], [9.27, 1.555, 6.813], [6.573, 7.714, 6.07], [0.812, 4.419, 10.62], [0.367, 1.914, 6.536], [4.869, 4.063, 5.885], [5.452, 2.422, 12.773], [4.868, 2.918, 8.219], [9.285, 6.987, 6.531], [3.149, 9.836, 9.088], [2.398, 6.527, 13.415], [9.59, 3.572, 8.857], [6.321, 9.27, 5.598], [5.533, 2.275, 11.138], [9.541, 9.507, 8.439], [1.893, 0.72, 11.091], [3.066, 2.214, 6.298], [2.575, 6.5, 10.799], [0.346, 6.641, 6.14], [6.208, 7.524, 18.927], [9.794, 6.623, 18.684], [3.467, 3.511, 19.601], [3.57, 0.798, 22.578], [7.366, 0.616, 20.422], [8.82, 9.89, 22.099], [5.582, 1.125, 19.566], [7.069, 7.485, 24.112], [1.85, 4.811, 19.989], [4.274, 8.356, 19.023], [1.351, 5.708, 18.271], [2.566, 1.793, 18.802], [10.57, 6.046, 22.589], [3.566, 4.671, 24.062], [8.823, 3.381, 23.685], [5.239, 5.702, 18.258], [5.321, 8.632, 23.683], [2.298, 2.671, 16.928], [1.821, 7.162, 22.296], [5.318, 1.916, 22.292], [5.32, 7.164, 22.294], [3.568, 9.922, 24.046], [4.084, 7.667, 16.363], [9.039, 9.744, 19.953], [8.949, 0.17, 18.196], [1.142, 5.261, 15.544], [7.323, 4.966, 15.687], [7.416, 2.134, 17.616], [10.568, 7.484, 24.112], [3.57, 6.045, 22.589], [5.251, 10.216, 15.799], [5.198, 4.657, 19.968], [9.866, 7.454, 16.872], [2.207, 10.284, 18.439], [7.069, 6.048, 22.586], [8.103, 3.178, 16.01], [10.574, 2.231, 24.105], [6.124, 9.916, 18.359], [8.82, 8.635, 23.684], [6.623, 6.09, 20.378], [8.825, 4.64, 22.106], [1.824, 1.915, 22.287], [1.815, 9.887, 22.098], [10.682, 8.582, 19.218], [7.072, 9.927, 24.055], [3.748, 0.869, 20.377], [5.325, 9.888, 22.1], [10.575, 4.674, 24.063], [7.156, 0.248, 16.77], [3.57, 2.228, 24.112], [6.768, 7.356, 17.044], [2.488, 9.681, 15.943], [5.315, 4.638, 22.106], [5.319, 3.381, 23.687], [10.724, 6.029, 20.494], [7.07, 4.674, 24.057], [5.296, 6.048, 16.228], [3.951, 9.545, 17.357], [0.773, 4.039, 17.118], [3.453, 5.999, 20.487], [8.818, 7.164, 22.294], [10.572, 0.796, 22.579], [7.07, 2.234, 24.108], [1.82, 8.631, 23.683], [7.07, 0.799, 22.58], [3.572, 7.482, 24.115], [10.569, 9.925, 24.054], [8.821, 1.915, 22.292], [8.204, 7.915, 19.36], [9.963, 2.699, 16.479], [1.823, 3.38, 23.685], [1.82, 4.636, 22.104], [6.281, 3.006, 19.783], [4.134, 2.02, 15.369], [8.188, 7.406, 15.157], [6.845, 1.73, 15.197], [6.201, 4.653, 13.449], [8.452, 9.763, 15.712], [10.348, 0.734, 20.457], [10.742, 9.595, 16.928], [8.9, 2.528, 19.474], [8.358, 5.88, 13.167], [0.913, 3.104, 19.149], [9.992, 7.383, 11.525], [5.79, 6.866, 14.413], [2.291, 8.53, 20.17], [4.746, 4.267, 15.338], [4.06, 8.812, 14.296], [8.849, 2.908, 13.979], [4.383, 1.294, 17.826], [9.346, 4.709, 18.106], [7.495, 0.737, 13.067]]}, "notes_on_the_results": {"known_limit": "Where our DFT code holds a lanthanide's 4f shell in the core, it uses pslibrary's PAW files with an added f projector. That projector was set by agreement with VASP, so a repeat in VASP isn't wholly independent. "}, "run_times": ["melt and quench of 2 cells with the learned potential PET-MAD, 64 runs (164 atoms): 1,977 to 4,476 s each on 4 vCPUs (AMD EPYC, Intel Xeon).", "r²SCAN relaxation in our DFT code, 128 runs (164 atoms): 141 to 1,120 s each on 16 vCPUs (AMD EPYC, Intel Xeon).", "HSE06 single point in our DFT code, 4 runs (164 atoms): 504 to 854 s each on 16 vCPUs (AMD EPYC, Intel Xeon)."]}